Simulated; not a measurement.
{"fragment": "AlCl3", "formula": "AlCl3", "covered_by": "Ti*, 25 in the cell, or 17.9 a nm²", "face": "Al₃Ti(110)", "about": "Part of a network of reactions for the thermal atomic layer deposition of Al3Ti on itself. The slab was cut from the crystal at rev-vdW-DF2's lattice (a = 3.833, c = 8.610 Å), and is 8.1 Å thick, with its lowest 57% of atoms held and Al outermost. In rev-vdW-DF2 it had the lowest surface energy of 23 endings of 9 low-index faces that aren't polar, each in its smallest cell, at chemical potentials midway between those of the film's equilibria with its two neighbouring solids. In rev-vdW-DF2's tests of this slab with Cl, CO and an adatom, a finer k-mesh than the energies' moved an energy of adsorption by up to 0.03 eV (1.9%), a wider cell (where the site was the same) by 0.007 eV (0.5%), and more held layers by 0.07 eV (4.5%), where the percentages are of those energies' mean size.", "method": "Plane-wave PAW DFT in our DFT code. rev-vdW-DF2 made the structures and vibrations, from starts that learned potentials proposed, and r²SCAN+rVV10, optB88-vdW and RPBE are single points on those structures. optB88-vdW is close kin to rev-vdW-DF2, so their agreement shows little. RPBE has no dispersion, so it binds large fragments too weakly, to the slab and to each other. A star marks what is adsorbed. Energies are electronic, with no zero-point energy unless they say so. PET-MAD ran with D3 dispersion. The slab is Al66Ti18, with its lowest 48 atoms held, in a cell of 1.40 nm² by 27.5 Å, with a dipole correction. Its k-mesh is 2×2 shifted for structures and 3×3 shifted for energies, which are extrapolated from a Gaussian smearing of 0.2 eV. Each energy had a search for lower electronic states. rev-vdW-DF2's also tested for a magnet, and the other methods have spin only where it found one. But r²SCAN+rVV10, which favours magnets, was tried with spin on this layer in any case. In a bond or a structure the slab's atoms are marked (s) and the layer's (l), and z is from the slab's highest atom under the layer alone. Atoms count as bonded within 1.22 times the sum of their covalent radii plus 0.1 Å, and hollows of different stacking aren't told apart. Wavenumbers are with the slab held still, so by the reduced mass the stretch of a bond to one of its atoms is too low, by up to about half where that atom is much the lighter. The layer is held still too, so the stretch of a heavy atom's bond to one of its light atoms can be several times too low. The layer serves as the surface. Its atoms stay near their places in the lowest arrangement found in which all touch the slab, and none of the slab's moves by over about 1.8 Å. Each energy is taken against that layer alone. Whatever the equation names is added to the whole layer. Whether such a layer would form, or last at a process's temperature, isn't tested here.", "the_layer_alone_in_rev-vdW-DF2": {"copies_by_their_bonds": {"Ti to 1 Al": 11, "Ti to 4 Al and 1 Ti": 6, "Ti to 5 Al": 6, "Ti to 2 Al": 2}, "contacts_of_bonding_length_between_copies": {"Ti–Ti": 77}, "it_rebuilds_the_face": "It moves atoms of the slab by up to about 1.1 Å."}, "known_errors": ["Against 9 binding energies of H, O and small molecules on Ru, Rh and Ir, derived from measurements, the mean absolute error was 0.33 eV (29% of the mean size) in rev-vdW-DF2, 0.49 (43%) in r²SCAN+rVV10, 0.33 (29%) in optB88-vdW and 0.29 (25%) in RPBE. In rev-vdW-DF2, all of them were too strong. RPBE's error is mostly that of NH₃ and two alkanes, which it binds too weakly or not at all. In rev-vdW-DF2, 7 differences between them of over 0.2 eV (0.61 on average) were 25% off, and 100% had the right sign. So rev-vdW-DF2 missed our pass mark (0.2 eV and 25%, with differences under 50% off and 85% right in sign). Trends between faces are barely tested. No measured case had a halogen, a precursor or a large ligand, or was on Mo or a compound.", "In all 26 whole reactions that were checked against tabulated enthalpies (of metal halides, carbonyls and RuO₄), all four methods put the way from the gaseous precursor to the film too far uphill, by a mean 1.6 to 1.9 eV a molecule (47% to 57% of the mean size). Their spread doesn't show this error, and how it's shared among the steps is unknown.", "That check is of clean faces. Among spectators only two values were checked, water's binding among O on Ru and CO's barrier to burning among O on Rh (with 0.44 of a layer, against the measured 0.5), and the mean absolute error was 0.18 eV (20% of the mean size) in rev-vdW-DF2, 0.33 (37%) in r²SCAN+rVV10, 0.18 (21%) in optB88-vdW and 0.27 (30%) in RPBE. These are too few for a pass.", "A lower arrangement may exist. A fragment that is no step's reactant has seldom had such a start.", "Of 161 random states and tops on covered faces, a search twice as long from another seed found one lower by over 0.1 eV for 29 (18%), by 1.12 eV at most, and only a higher one for 25. It found one for 1 of the 2 that had none.", "In 14 random cases with no spin in the narrower cells, VASP's r²SCAN+rVV10 gave the saddles' heights over their two ends within 0.008 eV of this program's on average (1.0% of their mean size), and 0.04 eV at worst."], "search": "The learned potential PET-MAD relaxed 112 starts, and then 64 changes to the lowest. The starts brought the free molecule down onto the layer, and as that could bond its centre to the surface, 48 more were docked. Another learned potential relaxed the lowest again, with more starts. DFT relaxed 5 of the proposed structures.", "reaction": "AlCl3(g) → AlCl3*", "its_energy_eV": {"covered": {"rev-vdW-DF2": -3.38, "r²SCAN+rVV10": -3.64, "optB88-vdW": -3.44, "RPBE": -2.57, "range": "1.07 eV, 33% of their mean size (0.26 eV without RPBE)", "signs": "agree"}, "clean": {"rev-vdW-DF2": -2.06, "r²SCAN+rVV10": -2.14, "optB88-vdW": -2.05, "RPBE": -1.22}}, "rise_from_the_clean_face_eV": {"rev-vdW-DF2": -1.32, "r²SCAN+rVV10": -1.5, "optB88-vdW": -1.39, "RPBE": -1.35, "range": "0.18 eV, 13% of their mean size (0.18 eV without RPBE)", "signs": "agree"}, "in_rev-vdW-DF2": {"bonded": "Al to 3 Ti; Cl to 2 Ti; Cl to 1 Ti (×2)", "bonded_on_the_clean_face": "Al to 4 Al and 1 Ti; Cl to 1 Al (×2)", "bonds_to_the_slab_Å": {"Al1–Ti(l)": [2.68, 2.73, 2.74], "Cl2–Ti(l)": [2.66, 2.72], "Cl3–Ti(l)": [2.74], "Cl4–Ti(l)": [2.74]}, "own_bonds_Å": {"Al1–Cl2": 2.33, "Al1–Cl3": 2.21, "Al1–Cl4": 2.2}, "bader_charge_e": "not given, as its basins were doubtful", "work_function_eV": {"the_layer_alone": 3.64, "with_it": 3.92}, "wavenumbers_cm-1": "52 59 62 82 102 106 113 123 205 305 395 440", "structure_Å": "Al1 0.00 0.00 4.31; Cl2 -2.32 0.00 4.10; Cl3 0.84 1.85 5.16; Cl4 0.83 -1.85 5.18; Ti(l) 1.48 1.45 2.53; Ti(l) -0.89 -0.01 1.78; Ti(l) 1.49 -1.47 2.54; Ti(l) -3.80 -0.02 1.89"}, "doubts": ["Some of these results are doubtful; see the notes after them."], "notes_on_the_results": {"doubts": ["AlCl3* moves distant atoms of the slab or the layer by up to 0.85 Å, so its energy may include a change of the face itself.", "AlCl3* has a moment in r²SCAN+rVV10 that differs from rev-vdW-DF2's by over 2 μB, so that energy may include the slab's own magnetism.", "AlCl3* had the program's warning on its electronic state: changed order, unconfirmed state.", "In rev-vdW-DF2 4 of 5 starts of AlCl3* didn't stay as they were. The lowest of those became AlCl* + 2 Cl*, 2.67 eV below the given state, which may be short-lived.", "On PET-MAD 96 of 112 starts of AlCl3* broke up, so it may split as it lands. Its state is only the lowest that stayed whole.", "The layer alone had the program's warning on its electronic state: changed order."]}, "run_times": ["a search for a fragment's layers with the learned potential PET-MAD (114 atoms): 2,484 s on 16 vCPUs (AMD EPYC).", "anneals by molecular dynamics, and relaxations with a learned potential, and not DFT (109 atoms): 107 s on one shared H100.", "relaxations with a learned potential, and not DFT, 2 runs (109 to 113 atoms): 1 to 43 s each on one shared H100.", "rev-vdW-DF2 relaxation of a slab in our DFT code, 8 runs (109 to 113 atoms): 126 to 5,501 s each on 16 vCPUs (AMD EPYC, Intel Xeon).", "rev-vdW-DF2 single point on a slab in our DFT code, with a search for lower electronic states, 4 runs (109 to 113 atoms): 36 to 718 s each on 16 vCPUs (AMD EPYC, Intel Xeon).", "a search for a fragment's poses with the learned potential PET-MAD (113 atoms): 1,963 s on 16 vCPUs (Intel Xeon).", "r²SCAN+rVV10 single point on a slab in our DFT code, with a search for lower electronic states, 2 runs (109 to 113 atoms): 294 to 441 s each on 16 vCPUs (Intel Xeon).", "optB88-vdW single point on a slab in our DFT code, with a search for lower electronic states, 2 runs (109 to 113 atoms): 60 to 115 s each on 16 vCPUs (AMD EPYC, Intel Xeon).", "RPBE single point on a slab in our DFT code, with a search for lower electronic states, 2 runs (109 to 113 atoms): 126 to 184 s each on 16 vCPUs (Intel Xeon).", "r²SCAN+rVV10 single point on a slab in our DFT code, with a search for lower electronic states, 2 runs (109 to 113 atoms): 2,015 to 2,988 s each on 32 vCPUs (AMD EPYC, Intel Xeon).", "rev-vdW-DF2 force constants of an adsorbate by finite differences in our DFT code (113 atoms): 426 s on 16 vCPUs (AMD EPYC)."]}